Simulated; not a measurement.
{"formula": "Ru2Ge3", "space_group": "Pbcn", "property": "self-trapping of a carrier as a small polaron", "of": {"carrier": "hole"}, "method": {"name": "r²SCAN supercell at one k-point, searched from several distortions in PBEsol, with the carrier's self-interaction avoided by taking its energy from an orbital of the distorted, neutral cell and its forces from a run with a twentieth of it", "program": "VASP 6.6.1, with our DFT code for the permittivities", "known_error": "In 34 cases in oxides and halides, of which only three were free holes, it agreed with measurement on whether a carrier traps itself."}, "notes": ["Only a few of the crystal's bonds and sites were distorted, so a trap elsewhere isn't ruled out.", "The remaining notes are on the crystal's structure and ground state.", "In an intermetallic compound, boride, carbide or silicide of a transition metal, the gap in r²SCAN can be too wide as well as too narrow."], "structure": {"cell": {"a": 11.462, "b": 9.248, "c": 5.726}, "sites": [["Ru", "4c", 0, 0.0434, 0.25], ["Ru", "4c", 0, 0.5741, 0.25], ["Ru", "8d", 0.2462, 0.1877, 0.2414], ["Ge", "8d", 0.074, 0.2158, 0.9591], ["Ge", "8d", 0.1344, 0.3989, 0.4025], ["Ge", "8d", 0.1749, 0.0666, 0.5878]], "relaxed_in": "r²SCAN", "starting_structure": "a calculated one from the Materials Project"}, "values": {"trapping_energy_eV": 0.0}, "ground_state": {"method": "r²SCAN", "program": "our DFT code", "energy_above_hull_meV_per_atom": 0, "magnetic_order": "none"}, "notes_on_the_results": {"notes": ["The supercell has 80 atoms, and its images lie 10.9 Å apart. In that cell, at one mean-value k-point, away from Γ, VASP relaxed five starting distortions with PBEsol, in which none bound the hole, and then the likeliest of them with r²SCAN. In r²SCAN, at that k-point, the undistorted cell's highest filled orbital is 56% on Ru and 44% on Ge, counting only what lies within spheres about the atoms.", "No self-trapped hole was found. From the likeliest starting structure it spread too far to count as localised in both functionals, even when the forces that it exerts on the atoms were artificially increased. So the trapping energy is given as 0. A large polaron, wider than the cell, isn't ruled out.", "A starting distortion around a single atom was calculated for Ru, and for no other element. A lower state may have been missed, since the starting structures covered none of the three sites of Ge. Much of the valence-band top lies on Ru."]}, "run_times": {"this_property": ["Our DFT code, r²SCAN single point (40 atoms, 16 k-points): 32 s on 4 vCPUs (AMD EPYC).", "Our DFT code, r²SCAN DFPT permittivity and Born charges with their ground state (40 atoms, 16 k-points): 25 min on 16 vCPUs (AMD EPYC).", "Our DFT code, r²SCAN DFPT Γ-point phonons with their ground state (40 atoms, 16 k-points): 6.5 h on 16 vCPUs (AMD EPYC)."]}}